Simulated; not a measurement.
{"formula": "Mo3CrRh4", "space_group": "I4/mmm", "property": "magnetic ordering temperature, exchange couplings and magnons", "method": {"name": "r²SCAN linear response, with a classical Monte Carlo", "program": "The DFT code and UppASD 6.0.2"}, "notes": ["The spins are turned slightly, with all the electrons free to relax, and the energy is mapped on E = −Σ J e·e over pairs of unit vectors, so a positive J favours parallel spins.", "The Curie–Weiss temperature is much rougher than an ordering temperature, and can have the wrong sign where couplings compete.", "A coupling's neighbours are the number of such pairs that an atom of its first site has, on average.", "The remaining notes are on the crystal's structure and ground state.", "r²SCAN puts the magnetic metals Cr, Fe and Co too low in energy beside many of their compounds, so one that has been made can seem unstable, most of all where that element is among its competing phases.", "r²SCAN can give a metal moments that are too large, or that the real one lacks, and can choose the wrong order."], "caution": "Some of these results are doubtful; see the notes after them.", "structure": {"cell": {"a": 3.843, "c": 15.366}, "sites": [["Mo", "2a", 0, 0, 0], ["Mo", "4e", 0, 0, 0.2513], ["Cr", "2b", 0, 0, 0.5], ["Rh", "8g", 0, 0.5, 0.1227]], "relaxed_in": "r²SCAN", "starting_structure": "a calculated one from the Alexandria database"}, "values": {"neel_temperature_K": 356, "mean_field_temperature_K": 480, "curie_weiss_temperature_K": 349, "model_keeps_the_order": true, "magnon_bandwidth_meV": 160, "fastest_magnon_speed_km_per_s": 28, "mean_spins_by_hirshfeld_partitioning_μB": {"Cr": 2.24}, "chief_couplings": [{"pair": "Cr–Cr", "distance_Å": 3.84, "neighbours": 4, "spins": "opposed", "J_meV": -6.9}, {"pair": "Cr–Cr", "distance_Å": 5.43, "neighbours": 4, "spins": "parallel", "J_meV": 19.2}, {"pair": "Cr–Cr", "distance_Å": 7.69, "neighbours": 4, "spins": "parallel", "J_meV": 2.1}, {"pair": "Cr–Cr", "distance_Å": 8.59, "neighbours": 4, "spins": "opposed", "J_meV": 1.3}, {"pair": "Cr–Cr", "distance_Å": 8.59, "neighbours": 4, "spins": "opposed", "J_meV": 0.7}, {"pair": "Cr–Cr", "distance_Å": 9.8, "neighbours": 16, "spins": "half opposed", "J_meV": -1.0}, {"pair": "Cr–Cr", "distance_Å": 10.87, "neighbours": 4, "spins": "parallel", "J_meV": 4.3}]}, "ground_state": {"method": "r²SCAN", "program": "dft", "energy_above_hull_meV_per_atom": 52, "magnetic_order": "antiferromagnetic"}, "notes_on_the_results": {"notes": ["With all its spins parallel, the crystal lies 46 meV per spin above this order in r²SCAN, which is far more than in the model. So its spins don't follow the model, and none of these values can be relied on.", "In this calculation it is a metal. The spins of Cr are given the atoms' own moments, by Hirshfeld's partitioning, since the DFT code's figure for the moment that turns with each is much smaller, or of the other sign. The magnons depend on that choice, and are rough.", "All of one atom's couplings add up to: Cr +122 meV. In such a sum each counts as positive where it favours this order. The model fades them out between 12 and 24 Å, and each sum is of the faded ones, though the chief couplings are given whole. Pairs that the crystal's symmetry relates have different couplings in this order, which no Heisenberg model on a rigid lattice would give. The couplings are therefore averaged, and then add up to: Cr +124 meV. In the model, parallel spins lie 17 meV per spin above this order, with the structure held.", "In the model this order is stable against every small turn, so no spiral, canting or other order lies lower. That is for the averaged couplings. With those that were calculated, a small turn lowers this order's energy. But the DFT code, with all the couplings that its k-mesh gives and none faded out, warned that the order is unstable. So it is doubtful that the order holds, though the model keeps it.", "The magnons are from linear spin-wave theory without anisotropy. The long waves' speed in the slowest direction couldn't be settled. The higher magnons would be broadened by the electrons' spin flips.", "The response is on a k-mesh of 540 points, with a smearing of 0.1 eV.", "A metal's distant couplings converge slowly. In our test on 142 metals of up to 16 atoms, by the force theorem, a k-mesh 1.5 times as fine, with the couplings faded out by 36 Å, changed the mean-field temperature by a median 1%. It changed those stiffnesses and magnon speeds that we would give as values by a median 3%, and one in ten by over 14%, and it reversed the order's stability against small turns in 9 of the metals."]}, "run_times": {"this_property": ["r²SCAN single point (16 atoms, 75 k-points, spin-polarised, light settings): 22 s on 4 vCPUs (Intel Xeon).", "r²SCAN single point with exchange couplings (16 atoms, 540 k-points, spin-polarised): 13 min on 16 vCPUs (Intel Xeon).", "UppASD, classical Heisenberg Monte Carlo temperature scan with the model's ground state and spin waves (2 spins and 506 couplings per cell, supercells of some thousands of spins): 3.4 min on 2 vCPUs (AMD EPYC).", "Together these used 3.7 vCPU-hours."]}}